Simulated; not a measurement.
{"formula": "CsTmCdTe3", "space_group": "Cmcm", "property": "relaxed structure and ground state", "method": {"name": "PBE0", "program": "our DFT code", "in_general": "The crystal is relaxed with density functional theory in our DFT code, a plane-wave PAW code, using PBE0, a hybrid functional with a quarter of exact exchange, with spin. DFT starts from a learned potential's guess (PET-MAD or PET-OMat) where that lies near the starting structure, and from the starting structure too where the guess goes far. A few collinear magnetic orders are tried wherever a moment survives, and the relaxation keeps the starting symmetry unless such an order lowers it. All this is at 0 K, for perfectly ordered crystals, without zero-point energy, spin–orbit coupling, a Hubbard U or long-range dispersion forces. Here r²SCAN relaxes each crystal first and searches its magnetic orders. PBE0 then relaxes it again on a coarser k-mesh, and its energy is corrected to the usual mesh by the change that r²SCAN shows between the two. In HSE06, where we tested it, that leaves an error of about 2 meV per atom in an insulator, and up to 20 in a metal. Where both functionals give a crystal no moments and a gap of over 0.15 eV, and r²SCAN shows that the coarser mesh displaces its structure, that is corrected in the same way.", "caveats": ["Tm's empty 4f level may really lie below the conduction band, and narrow the gap.", "Here k is in the reciprocal axes of the conventional cell. PBE0 is meant for wide gaps. In our tests, those that it put under 5 eV were 0.5 eV too wide on average, though ZnO's and AgCl's were a little too narrow.", "Holding 4f in the core can leave false steps in formation energy against La and Lu, which keep it in the valence. We haven't measured them in PBE0. A frozen 4f shell overstates the lanthanides' contraction. In our r²SCAN tests against measured cells, insulators' volumes were typically 2% too large with Pr or Nd and 1 to 2% too small with Dy to Tm, against 0.5% too large with Y, La or Lu.", "Spin–orbit coupling, which is left out, may narrow this gap. In our tests on 257 tellurides, pooled over methods from PBE and r²SCAN to hybrids and G₀W₀, it took 0.2 eV off the gap in the median, and up to 0.6.", "Our PAW files hold the 4f electrons of Tm in the core, as those of a trivalent ion, so its 4f moments and levels are left out unless a method treats that shell by name."]}, "notes": ["Tm is calculated as trivalent, with its 4f electrons held in the core, so their moment and levels are left out. Its PAW file is pslibrary's, regenerated by Quantum ESPRESSO 7.5's atomic code with an added f projector that was set by agreement with VASP."], "structure": {"cell": {"a": 4.493, "b": 17.218, "c": 11.759}, "sites": [["Cs", "4c", 0, 0.25, 0.25], ["Tm", "4a", 0, 0, 0], ["Cd", "4c", 0, 0.5379, 0.25], ["Te", "4c", 0, 0.9361, 0.25], ["Te", "8f", 0, 0.3812, 0.5448]], "relaxed_in": "PBE0", "starting_structure": "a measured one from the Crystallography Open Database", "before_relaxation": {"space_group": "Cmcm", "cell": {"a": 4.457, "b": 16.824, "c": 11.696}, "sites": [["Cs", "4c", 0, 0.2519, 0.25], ["Tm", "4a", 0, 0, 0], ["Cd", "4c", 0, 0.5409, 0.25], ["Te", "4c", 0, 0.9363, 0.25], ["Te", "8f", 0, 0.3774, 0.5439]]}}, "values": {"volume_Å3_per_atom": 37.9, "density_g_per_cm3": 5.82, "band_gap_eV": 2.93, "least_direct_gap_eV": 2.95, "magnetic_order_without_4f_moments": "none"}, "measured": ["Measured at an unlisted temperature: a = 4.457 Å, b = 16.824 Å and c = 11.696 Å (Liu et al., Inorganic Chemistry, 2008; COD 4304180). The relaxed volume is 3.7% larger. In the measured cell, the relaxed fractional coordinates put every atom within 0.07 Å of its measured place."], "notes_on_the_results": {"notes": ["Relaxed CsTmCdTe₃: space group Cmcm, 12 atoms in the primitive cell, 37.90 Å³ per atom, 5.82 g/cm³", "Neighbours: Cs has 8 Te (2 at 3.91, 4 at 4.00 and 2 at 4.14 Å). Tm has 6 Te (4 at 3.08 and 2 at 3.14 Å) [TmTe₆ octahedron, angles 86 to 94°]. Cd has 4 Te (2 at 2.79 and 2 at 2.85 Å) [CdTe₄ tetrahedron, angles 104 to 120°]. Te1 has 2 Cd at 2.85 Å (104° apart), 2 Tm at 3.14 Å and 2 Cs at 3.91 Å. Te2 has 1 Cd at 2.79 Å, 2 Tm at 3.08 Å and 3 Cs (2 at 4.00 and 1 at 4.14 Å). The shortest Tm–Cd distance is 3.76 Å.", "Formation energy: −1.276 eV per atom, from bcc Cs (space group Im-3m), hcp Tm (space group P6_3/mmc, with weak antiferromagnetic 5d moments in PBE0), hcp Cd (space group P6_3/mmc) and trigonal Te (space group P3_121).", "Holding 4f in the core can leave false steps in formation energy against La and Lu, which keep it in the valence. We haven't measured them in PBE0. A frozen 4f shell overstates the lanthanides' contraction. In our r²SCAN tests against measured cells, insulators' volumes were typically 2% too large with Pr or Nd and 1 to 2% too small with Dy to Tm, against 0.5% too large with Y, La or Lu. Tm's empty 4f level may really lie below the conduction band, and narrow the gap.", "Magnetism: no moments. Tm's 4f moment is left out, since its 4f electrons are held in the core.", "r²SCAN had relaxed the crystal to 37.72 Å³ per atom.", "Band gap (PBE0): 2.93 eV, indirect, from Γ to the zone-boundary point k = (0, 1, 0). The least direct gap is 2.95 eV, at Γ. Spin–orbit coupling, which is left out, may narrow this gap. In our tests on 257 tellurides, pooled over methods from PBE and r²SCAN to hybrids and G₀W₀, it took 0.2 eV off the gap in the median, and up to 0.6. On this structure r²SCAN's gap is 1.95 eV, and direct. Here k is in the reciprocal axes of the conventional cell. PBE0 is meant for wide gaps. In our tests, those that it put under 5 eV were 0.5 eV too wide on average, though ZnO's and AgCl's were a little too narrow."]}, "run_times": {"this_calculation": ["Our DFT code, r²SCAN single point, 3 runs (12 atoms): from 8 s (20 k-points) to 23 s (24 k-points, spin-polarised) on 4 vCPUs, summing to 48 s.", "Our DFT code, r²SCAN relaxation, 2 runs (12 atoms): 16 s (120 k-points, 2 steps) and 30 s (24 k-points, 7 steps) on 4 vCPUs.", "Our DFT code, PBE0 relaxation (12 atoms, 20 k-points, 5 steps): 13 min on 16 vCPUs (AMD EPYC).", "Our DFT code, r²SCAN single point with band energies (12 atoms, 24 k-points, bands at 48 k-points): 10 s on 16 vCPUs (AMD EPYC).", "Our DFT code, r²SCAN single point with band energies (12 atoms, 24 k-points, bands at 8 k-points): 11 s on 4 vCPUs (AMD EPYC).", "Our DFT code, PBE0 single point with band energies (12 atoms, 24 k-points, bands at 1 k-point): 2.9 min on 16 vCPUs (Intel Xeon).", "Together these used 4.3 vCPU-hours."]}}